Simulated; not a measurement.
{"film": "amorphous In–Zn oxide (In:Zn = 1:1)", "defect": "an added O₂ molecule", "series": "O₂ molecules in amorphous In–Zn oxide (In:Zn = 1:1), from site to site", "method": "Plane-wave PAW DFT in our DFT code, at the one k-point (¼, ¼, ¼) and at the film's own fixed lattice. r²SCAN found the structures, with the middle of a smooth cutoff at 330 eV in the searches and then at 540 eV. HSE06, DD-PBE0 and HISS are single points at those structures, at 510 eV. DD-PBE0 has 1/ε∞ = 0.248 of exact exchange, by the film's calculated ε∞, and HISS is a double range-separated hybrid. An even number of electrons was relaxed without spin, and then tested for a lower magnetic state in r²SCAN, but not in the hybrids. \"HSE06, relaxed\" is no single point, but has each structure converged again in HSE06. At each charge DFT relaxed starting structures about the site. Where a first round of those gave a form of the wanted sort, with an even number of electrons, a learned potential proposed more. The lowest form of that sort was taken, which needn't be the lowest in the cell. Where hops were searched, it then settled, step by step, into any lower minimum that it reaches with its charge kept, either over less than 0.2 eV or, if that minimum is no hop away, by a way no higher than its lowest hop. The film wasn't annealed about it. The two added O stay bonded: as a molecule at 0, a superoxide at −1 and a peroxide at −2. Unlike other even forms, the molecule was relaxed with spin, as a triplet, and has to keep at least 1.4 of its spin of 2 on its own atoms. Two separate added O may lie lower, and so may the charge −4, as two oxide ions. The first starts lay within about 3.5 Å of the chosen O, and were followed wherever they relaxed to. No dispersion correction was added, which would lower a molecule's energy in the film. Its turning and rattling are treated as harmonic vibrations, which is crude in a wide void. A formation energy has the Fermi level at the same method's conduction edge, counts O from ½O₂ at rest, and has Kumagai and Oba's correction for a charge's images. A level (q/q′) is the Fermi level at which those charges' lowest forms tie. Unless they say otherwise, levels are counted from the same method's conduction edge in the perfect cell, with its atoms at rest, so a positive one is in the band. The valence edge is that cell's highest filled level, and a level under it means that the holes would rather be in the band. Two charges' forms may lie at different places, and what is calculated from both then includes the energy of that move. The edges are from a 2×2×2 mesh through Γ. Electrons that spread over more than a quarter of the atoms are the band's, and give no value. Atoms' charges and spins, lengths and harmonic wavenumbers are r²SCAN's, the last with all but the defect's own atoms held. A free energy adds the ideal gases, those atoms' modes and an O₂'s spin states, less the chosen O's three modes for each O of the film that those atoms include or replace, and no other change in the film's vibrations or edges. To see whether the glass itself had relaxed, each of r²SCAN's forms was undone and relaxed, which can miss a gain. A form one hop away wasn't, and may include one. It's the end of a hop that was recorded, and others may end lower. In, Ga and Zn count as bonded to O, F or N within 2.65, 2.35 and 2.5 Å, and to Cl within 0.35 more. Two anions are bonded within 2.1 Å, or 2.3 with Cl. A metal's count of O leaves out an added O₂. Its bond to O is broken or made if it passes that length by 0.15 Å on both sides. Coordinates are in Å from the middle of the defect's anions, or from the O that has most of a lone hole, as are a form's distances to the chosen site and to other forms. The film's change leaves out any atom that is added or taken out, with its bonds.", "film's_making": "The film is modelled by 7 cubic, periodic and stoichiometric cells of 162 atoms, with no surface and no hydrogen of their own. A learned potential cooled each from a melt, at 10 K/ps from 1,900 to 700 K, at no pressure. 5 more of this film's cells were dropped for beginning to crystallise. r²SCAN relaxed the cells to zero pressure, though a cube keeps a shear stress of about 1 GPa, and aged them: it put a vacancy (neutral, and +2) or a proton at each O, or a hydride beside each metal atom, relaxed, undid that and relaxed again, and kept any form that was over 0.04 eV lower with no O–O or metal–metal bond. A wider search can still find lower ones. A sputtered or ALD film isn't made so, and its structure may differ.", "known_errors": "At 30 sites of ten such defects in three compositions, r²SCAN's search was repeated with up to twice the starts and other random shakes. Of their 55 forms, 51 kept their energy within 0.05 eV. The other four differed by 0.3 to 0.5 eV (20 to 35% of r²SCAN's mean gap), two each way, so a search can miss a lower form. In cells four times as large, relaxed again in r²SCAN at the lower cutoff and with no new search, 55 formation energies moved by 0.13 eV, and 39 levels by 0.12 (root mean squares; both about 9% of that gap). Those of charged added O, of two holes and of two trapped electrons moved by up to 0.5. At the same structures, 16 r²SCAN levels differed in VASP by 0.04 eV, and 47 formation energies by 0.08 (root mean squares; 3 and 6% of that gap). From each method's conduction edge, 27 two-electron levels of added O, and of N, F or Cl in an O's place, lay on average 0.60 eV higher in r²SCAN than in the RPA with G₀W₀'s edge, and 0.42 higher in HSE06 (20 and 14% of G₀W₀'s gap). DD-PBE0's and HISS's differed from the RPA's by 2 and 4% of it (root mean squares).", "lab_check": "No energy or level of this defect in an amorphous film was compared with a measurement, so those and their trends with composition are unchecked. We found no sound measured energy of a peroxide of In, Ga or Zn. In crystals, the enthalpies of making Li₂O₂, SrO₂ and BaO₂ from their metals' oxides and O₂ were compared with measured ones, at 298 K and with r²SCAN's harmonic modes. HSE06's were too high by 0.29 eV for each added O (a root mean square; 49% of their size), which misses our bar of 0.2 eV, DD-PBE0's by 49%, HISS's by 41% and r²SCAN's by 27%. HSE06's changes between metals were off by 17% of the measured changes, within our bar of 50%. HSE06's gap of amorphous InGaZnO₄ is 21% under measured ones, and DD-PBE0's and HISS's are 8 to 9% over.", "cell": {"atoms": "In36 Zn36 O90", "side_Å": 12.76, "film's_density_g/cm³": 6.32}, "site": "cell 4, site 96, an O that was chosen beside its cell's widest void", "cell's_gap_eV": {"r²SCAN": 0.91, "HSE06": 1.94, "DD-PBE0": 2.61, "HISS": 2.85, "HSE06, relaxed": 2.01}, "calculated_static_permittivity_in_the_correction": 14.6, "charges": [{"charge": "0", "starting_structures": "37, of which 2 shared their charge with a band, or had another spin on the molecule", "it_is": "a triplet O₂ molecule", "bonds": ["O–O at 1.237 Å"], "its_anions": [{"atom": "O", "its_metals_(and_how_many_O_each_has)": "In at 2.58 Å (5 O)", "Bader_charge_e": -0.15, "spin": 0.79}, {"atom": "O", "its_metals_(and_how_many_O_each_has)": "Zn at 2.19 Å (4 O)", "Bader_charge_e": -0.17, "spin": 0.79}], "from_the_chosen_site_Å": 2.37, "film's_change": {"furthest_move": "O by 0.66 Å", "move_over_0.5_Å": "1 O", "bonds_broken": "1 Zn–O", "bonds_made": "1 Zn–O"}, "atoms_within_3.5_Å_xyz": "O 0.23 -0.06 -0.57; O -0.23 0.06 0.57; Zn -2.26 -0.62 0.98; O -1.86 -1.65 -0.69; In 2.27 1.17 0.40; O 1.98 -0.46 1.70; Zn 0.60 -1.84 1.96; O -1.68 1.58 -1.51; O 0.74 2.50 0.95; Zn -2.36 -0.22 -1.81; Zn -0.37 -2.85 -1.11; Zn 1.94 -0.95 -2.22; In -1.53 2.73 0.32; O 1.06 0.84 -2.86; O -1.32 -1.56 2.43; O -2.71 1.22 1.21; O 3.18 -0.37 -0.85; O 0.59 -3.23 0.59; O 0.35 -2.02 -2.69", "its_own_atoms'_wavenumbers_cm⁻¹": [1342, 311, 226, 186, 152, 126], "formation_energy_eV": {"r²SCAN": 1.17, "HSE06": 1.9, "DD-PBE0": 1.89, "HISS": 1.96, "HSE06, relaxed": 1.82}, "to_add_for_a_free_energy_eV": {"against": "0.2 bar of O₂", "100 °C": 0.66, "250 °C": 0.9}}, {"charge": "−1", "starting_structures": "15, of which 1 shared their charge with a band, or had another spin on the molecule", "it_is": "a superoxide ion", "bonds": ["O–O at 1.338 Å"], "its_anions": [{"atom": "O", "its_metals_(and_how_many_O_each_has)": "In at 2.34 Å (5 O), In at 2.49 Å (5 O)", "Bader_charge_e": -0.47, "spin": 0.38}, {"atom": "O", "its_metals_(and_how_many_O_each_has)": "In at 2.27 Å (5 O), Zn at 2.44 Å (4 O), Zn at 2.45 Å (4 O)", "Bader_charge_e": -0.41, "spin": 0.46}], "from_the_chosen_site_Å": 3.83, "film's_change": {"furthest_move": "O by 1.54 Å", "move_over_0.5_Å": "2 O, 1 In and 2 Zn", "bonds_broken": "5 In–O and 1 Zn–O", "bonds_made": "4 In–O and 1 Zn–O"}, "atoms_within_3.5_Å_xyz": "O 0.59 -0.26 0.19; O -0.59 0.26 -0.19; In 0.00 2.41 0.25; O 0.69 1.80 -1.75; O -1.56 -1.94 1.00; In 0.65 -2.56 0.60; Zn -0.52 0.51 -2.62; O -0.89 1.46 2.15; Zn -1.65 -0.35 2.18; Zn -2.24 -1.46 -0.74; In 2.62 0.53 1.38; O 0.33 -2.65 -1.39; O 2.22 -1.49 1.62; O -1.83 -0.93 -2.48; O 1.90 2.49 1.13", "its_own_atoms'_wavenumbers_cm⁻¹": [1080, 425, 320, 236, 216, 157], "highest_filled_Kohn–Sham_level,_where_it's_over_the_valence_edge_and_lies_at_the_defect,_from_the_conduction_edge_eV": {"HSE06, relaxed": -1.73}, "formation_energy_eV": {"r²SCAN": 0.85, "HSE06": 1.06, "DD-PBE0": 0.75, "HISS": 0.44, "HSE06, relaxed": 1.0}, "of_which_the_images'_correction_in_r²SCAN_eV": 0.08, "to_add_for_a_free_energy_eV": {"against": "0.2 bar of O₂", "100 °C": 0.71}}, {"charge": "−2", "starting_structures": "40", "it_is": "a peroxide ion", "bonds": ["O–O at 1.495 Å"], "its_anions": [{"atom": "O", "its_metals_(and_how_many_O_each_has)": "In at 2.20 Å (5 O), In at 2.36 Å (5 O), In at 2.64 Å (5 O)", "Bader_charge_e": -0.75}, {"atom": "O", "its_metals_(and_how_many_O_each_has)": "Zn at 2.10 Å (4 O), Zn at 2.16 Å (3 O), In at 2.19 Å (5 O)", "Bader_charge_e": -0.73}], "from_the_chosen_site_Å": 3.73, "film's_change": {"furthest_move": "O by 1.39 Å", "move_over_0.5_Å": "3 O", "bonds_broken": "3 In–O and 1 Zn–O", "bonds_made": "3 In–O"}, "its_own_atoms'_wavenumbers_cm⁻¹": [842, 506, 411, 353, 262, 189], "highest_filled_Kohn–Sham_level,_where_it's_over_the_valence_edge_and_lies_at_the_defect,_from_the_conduction_edge_eV": {"r²SCAN": -0.24, "HSE06, relaxed": -1.33}, "formation_energy_eV": {"r²SCAN": 1.01, "HSE06": 1.03, "DD-PBE0": 0.43, "HISS": -0.07, "HSE06, relaxed": 0.95}, "of_which_the_images'_correction_in_r²SCAN_eV": 0.33, "to_add_for_a_free_energy_eV": {"against": "0.2 bar of O₂", "100 °C": 0.76}}], "between_the_charges'_forms_in_r²SCAN_Å": {"0 and −1": 2.5, "0 and −2": 2.3, "−1 and −2": 0.2}, "levels_from_the_conduction_edge_eV": {"(0/−2)": {"r²SCAN": -0.08, "HSE06": -0.43, "DD-PBE0": -0.73, "HISS": -1.02, "HSE06, relaxed": -0.43}, "(0/−1)": {"r²SCAN": -0.32, "HSE06": -0.84, "DD-PBE0": -1.14, "HISS": -1.52, "HSE06, relaxed": -0.82}, "(−1/−2)": {"r²SCAN": 0.16, "HSE06": -0.03, "DD-PBE0": -0.32, "HISS": -0.52, "HSE06, relaxed": -0.05}}, "correlation_energy_U,_the_second_electron's_level_less_the_first's_eV": {"r²SCAN": 0.48, "HSE06": 0.81, "DD-PBE0": 0.81, "HISS": 1.0, "HSE06, relaxed": 0.78}, "stablest_of_these_charges_at_the_conduction_edge,_before_any_hop": {"r²SCAN": "−1", "HSE06": "−2", "DD-PBE0": "−2", "HISS": "−2", "HSE06, relaxed": "−2"}, "those_methods_agree_on_it": false, "notes": ["At charge −1, the film doesn't go back once the defect is undone, but in r²SCAN stays 0.26 eV over where it began.", "At charge −2, in r²SCAN, the highest filled level lies over the conduction edge or within 0.3 eV of it, so in a larger cell the band may take its electrons."], "note_on_the_runs": "A run of rough relaxations has up to four, with the time of all and the steps of the longest.", "run_times": ["rough r²SCAN relaxations of a search, in our DFT code, 10 runs (164 atoms): 187 to 1,387 s each on 8 vCPUs (AMD EPYC, AMD EPYC 9755, Intel Xeon).", "rough r²SCAN relaxations of a search, in our DFT code, 29 runs (162 to 164 atoms): 68 to 915 s each on 4 vCPUs (AMD EPYC, Intel Xeon).", "relaxations with a learned potential, and not DFT, 2 runs (164 atoms): 6 to 9 s each on one shared H100.", "r²SCAN relaxation and single point, in our DFT code (164 atoms): 541 s on 16 vCPUs (AMD EPYC).", "single points in HSE06, DD-PBE0, HISS, with the search for lower states, in our DFT code, 3 runs (164 atoms): 36 to 207 s each on one H100.", "HSE06 relaxation and single point, in our DFT code, 3 runs (164 atoms): 27 to 85 s each on one H100.", "r²SCAN force constants by finite differences, in our DFT code, 4 runs (162 to 164 atoms): 419 to 1,620 s each on 8 vCPUs (AMD EPYC 9755, Intel Xeon).", "r²SCAN relaxation and single point, in our DFT code, 3 runs (162 to 164 atoms): 290 to 541 s each on 8 vCPUs (AMD EPYC 9755).", "the molecule O₂ in each method, in our DFT code (2 atoms): 44 s on one H200.", "rough r²SCAN relaxations of a search, in our DFT code (162 atoms): 11 s on one H200.", "r²SCAN relaxation and single point, in our DFT code (162 atoms): 17 s on one H200.", "single points in HSE06, DD-PBE0, HISS, with the search for lower states, in our DFT code (162 atoms): 47 s on one H200.", "HSE06 relaxation and single point, in our DFT code (162 atoms): 29 s on one H200.", "single points in r²SCAN, HSE06, DD-PBE0, HISS, with the search for lower states, in our DFT code (162 atoms): 127 s on one H200.", "single points in HSE06, with the search for lower states, in our DFT code (162 atoms): 40 s on one H200."]}